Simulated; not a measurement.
{"defect": "a vacancy of O", "passivant": "Cl", "place": "0.7 Å into the amorphous Al₂O₃ from interface 1, orthorhombic Hf₀.₅Zr₀.₅O₂(100) under amorphous Al₂O₃", "stack": "orthorhombic Hf₀.₅Zr₀.₅O₂(100) on amorphous Al₂O₃", "series": ["the passivants of one O vacancy (at O253, a vacancy of O) in a stack of orthorhombic Hf₀.₅Zr₀.₅O₂(100) on amorphous Al₂O₃, by the passivant"], "model": "The clean cell has 285 atoms and is 11.3 × 11.3 Å in the plane. It repeats 13 Å of orthorhombic Hf₀.₅Zr₀.₅O₂ and 11 Å of amorphous Al₂O₃, with no vacuum. The periodic stack has 13 Å of orthorhombic Hf₀.₅Zr₀.₅O₂(100), at its own lattice, and 11 Å of amorphous Al₂O₃, with two abrupt interfaces and no hydrogen. The crystal's longest axis is normal to the interfaces, so it is polarised along them, and not across them. The glass was melted and quenched between the crystal's faces, with springs to keep the crystal whole, on the learned potential NEP89, and then annealed on the learned potential PET-MAD, while a restraint kept the layers from polarising along the normal. This one was chosen from 8 that r²SCAN relaxed, by their energies, gaps, built-in fields and odd coordinations. It was made with Hf, of which Zr then replaced half, in an ordered pattern. r²SCAN aged it by keeping whichever of 322 local disturbances lowered it, and relaxed its atoms and its period. The disorder of so small a cell leaves a built-in field of about 0.3 V/nm in the orthorhombic Hf₀.₅Zr₀.₅O₂, in r²SCAN. It is one model of many possible local structures.", "method": "Plane-wave PAW DFT in our DFT code, with waves that fade out about a cutoff of 510 eV and end at 561, the one k-point (¼, ¼, ¼) and 0.01 eV of Gaussian smearing. The meta-GGA r²SCAN and the screened hybrid HSE06 each relaxed all the atoms, at a fixed lattice. The learned potential PET-MAD, which knows no charge, relaxed 36 starts of the bare defect and 46 with the passivant, and proposed their forms. Rough neutral single points, and then the relaxed states' orbitals, suggested which charges could be stable with the Fermi level between about 0.0 and 5.8 eV on HSE06's scale below. No charge past ±4 was tried, nor past ±2 in a cell that differs from the clean one only by an O atom or an added H. r²SCAN relaxed the likeliest forms, and any that were built by rule, with the charge +2, +1 or 0 when bare and +1 or 0 with the passivant. In each charge that the bare defect or the passivated one held, it also relaxed any new form among the lowest two that another learned potential found from those forms and 32 or more distortions. For the bare and the passivated defect that search had two rounds, whose starts and forms are counted together, repeats included. The second had more and other distortions, and handed up to twice as many forms to r²SCAN. HSE06 relaxed the lowest of them, and further starts. Each charge's lowest state was then solved again with a free spin and a search for lower electronic states. A charge counts only if it stays at the defect, and its periodic images are removed by this study's own solution of Komsa and Pasquarello's model for layered dielectrics. The single points are only of the charges that HSE06 holds. So small a cell can't show a shallow level. A layer's band edges are calculated apart, in the same functional on a k-mesh, and lined up by the potential at its inner atoms. They are the bulk material's, and lack a thin layer's confinement, though a monolayer's are those of the lone sheet. A crystal's have r²SCAN's shift from spin–orbit coupling, which nothing else has, and a glass's lie in the tails of its bands. No energy has vibrations or temperature.", "known_errors": "Against 10 measured activation energies of H₂'s reaction with dangling bonds and of the H's loss, with zero-point terms, HSE06 was 0.35 eV off on average (16% of their size). That missed our marks, but beat predicting no change between like cases. The others' mean misses were: HISS 0.36 eV (17%), r²SCAN 0.39 eV (18%). At the Si and Ge of a channel, its barriers counted from H₂ in the gas were on average 0.33 eV too low (21%), and its energies to free an H atom 0.48 eV too high (18%). Some of the measured barriers count from H₂ dissolved in the oxide, which could move that first error by 0.1 eV (6%) either way. Those are all in Si, SiGe, SiC or SiO₂, and no other material's, passivant's or step's energy was checked. r²SCAN's anharmonic X–H stretches were on average 2.6% from 12 measured ones, some of them on free surfaces. That failed our check, as it did no better between like cases than predicting no change. Against 10 measured levels of dangling bonds at Si and SiC under SiO₂, HSE06 was 0.58 eV off on average (28% of the gap). That failed our check, as it did no better between like cases than predicting no change. On Si its +1/0 levels were on average 0.31 eV too low (28%), and its 0/−1 levels 0.13 eV too high (12%). On SiC those of a C adatom over a second-layer C, which may not be the measured centre, were 2.01 eV too high (62%). Against 46 measured levels of main-group defects in bulk crystals, placed in the middle of such stacks' channels, HSE06 gave a value for 43, and was 0.13 eV off on average (7% of the gap). That missed our marks, but beat predicting no change between like cases. Against 24 measured levels of transition metals placed likewise, HSE06 was 0.18 eV off on average (13% of the gap). That passed our check. Against 9 measured levels in insulators, which are less surely assigned, HSE06 gave a value for 7, and was 0.54 eV off on average (8% of the insulator's calculated gap), mostly too low. That missed our marks, but beat predicting no change between like cases. Against 36 measured valence offsets at insulators, HSE06 was 0.73 eV off on average (36% of their size), mostly too low. That missed our marks, but beat predicting no change between like cases. HSE06's isotropic hyperfine couplings were a median of 22% from 9 measured ones. That missed our marks, but beat predicting no change between like cases. A 4×4 k-mesh moved r²SCAN's formation energies of seven defects by up to 0.03 eV (about 1%) in a stack on Si that is 12 Å wide, and a Si vacancy's by 0.18 eV (about 5%) in one of 11 Å. The search for forms had one round unless the method says two, and it can miss a lower one, above all in a glass. After one round, a harder search put some charge over 0.1 eV lower in r²SCAN in 18 of 70 random defects, by 0.55 eV on average (19% of those formation energies) and up to 1.3. After two, a third round did so in 8 of 50 others, by 0.47 eV on average (23% of those formation energies) and up to 1.0. A state with fewer than two unpaired electrons had our DFT code's light search for lower electronic states, and its standard one lowered none of 180 such states. In 139 defects, VASP's r²SCAN levels on the same structures differed by 0.02 eV on average (0.8% of the first layer's HSE06 gap). In 73 cases drawn at random, a wider search from another seed found a passivated form over 0.1 eV lower in r²SCAN for 21, by up to 3.44 eV (74% of its binding energy). In 69 cases, VASP's r²SCAN binding energy on the same structures differed by 0.03 eV on average (0.5%).", "notes": ["In HSE06 the valence band of amorphous Al₂O₃ reaches into the gap of orthorhombic Hf₀.₅Zr₀.₅O₂, to 0.36 eV, so a level or a Fermi level under that lies in that band.", "Bare: No vacancy was annealed. An ionic glass can close up around an ionised one, so charge +2 may reach lower forms, which would raise its levels. In two bulk cells of amorphous IGZO, anneals gained 0.5 to 0.9 eV, though much of that may have been the glass's own ageing.", "Bare: A level within about 1 eV of an edge of amorphous Al₂O₃ may be that of a carrier which the glass traps by itself, beside the defect.", "With the passivant: Other charges were tried only in r²SCAN, which gave none that HSE06 took up. This cell can't show a shallow level."], "conventions": "Edges, levels and orbitals count from each functional's own valence edge of orthorhombic Hf₀.₅Zr₀.₅O₂, where that layer comes nearest to the bare defect. A built-in field makes that edge vary with depth, which moves any energy that changes the charge. A binding energy is what it takes to remove the passivant, and a reaction energy is negative where passivation gives energy off. An energy at an edge or at mid-gap has the Fermi level there in orthorhombic Hf₀.₅Zr₀.₅O₂, and each defect in its lowest held charge. Atoms keep their numbers in the clean stack, added ones follow those, and z runs across the layers. Each near atom is at its periodic image nearest the defect, so a bond may cross the cell's edge. An IAO charge is an atom's charge in our DFT code's intrinsic atomic orbitals.", "band_edges_eV": {"HSE06": {"orthorhombic Hf₀.₅Zr₀.₅O₂": {"valence": 0.0, "conduction": 5.57}, "amorphous Al₂O₃": {"valence": 0.36, "conduction": 5.79}}, "HISS": {"orthorhombic Hf₀.₅Zr₀.₅O₂": {"valence": 0.0, "conduction": 6.44}, "amorphous Al₂O₃": {"valence": 0.36, "conduction": 6.86}}, "TASK": {"orthorhombic Hf₀.₅Zr₀.₅O₂": {"valence": 0.0, "conduction": 5.2}, "amorphous Al₂O₃": {"valence": 0.46, "conduction": 6.58}}, "r²SCAN": {"orthorhombic Hf₀.₅Zr₀.₅O₂": {"valence": 0.0, "conduction": 4.45}, "amorphous Al₂O₃": {"valence": 0.44, "conduction": 4.82}}, "G₀W₀ from HSE06, in the bulk crystal, on HSE06's scale, with no like correction to the defect's levels": {"known_error": "G₀W₀'s edges aren't shown to be better than the hybrids'. It has no vertex terms or vibrations, its gap of Si is 1.41 eV, or 26% over the 1.12 measured at room temperature, and a start from r²SCAN made seven crystals' gaps 6 to 15% narrower.", "orthorhombic Hf₀.₅Zr₀.₅O₂": {"valence": -0.77, "conduction": 5.62}}}, "binding_energy_eV": {"against a free Cl atom": {"with both in charge +1": {"HSE06": 2.9, "HISS": 3.03, "r²SCAN": 3.07}, "at the valence edge": {"HSE06": -1.52, "HISS": -2.07, "r²SCAN": -0.53}, "at mid-gap": {"HSE06": 1.27, "HISS": 1.15, "r²SCAN": 1.69}, "at the conduction edge": {"HSE06": 2.1, "HISS": 2.11, "r²SCAN": 2.66}}}, "reaction_energy_at_mid-gap_eV": {"exchanging atoms with Cl₂ molecules": {"HSE06": 0.04, "HISS": 0.06, "r²SCAN": -0.4}, "from HCl, giving off 1/2 H₂": {"HSE06": 1.02, "HISS": 1.07, "r²SCAN": 0.57}}, "effect on the gap of orthorhombic Hf₀.₅Zr₀.₅O₂": {"bare, it has a deep level in the gap; with the passivant, it has the charge +1 across the gap, as a fixed charge or an ionised donor": ["HSE06", "HISS", "r²SCAN"]}, "lowest_held_charges_as_the_Fermi_level_rises_through_that_gap": {"bare": {"HSE06": ["+2", "+1", "0"], "HISS": ["+2", "+1", "0"], "TASK": ["+2", "+1", "0"], "r²SCAN": ["+2", "+1", "0"]}, "passivated": {"HSE06": ["+1"], "HISS": ["+1"], "r²SCAN": ["+1"]}}, "charge_transition_levels_eV": {"bare": {"+2/+1": {"HSE06": 4.42, "HISS": 5.1, "TASK": 3.94, "r²SCAN": 3.6}, "+1/0": {"HSE06": 4.76, "HISS": 5.52, "TASK": 4.41, "r²SCAN": 4.04}}, "passivated": "No deep level was found."}, "agreement_of_the_functionals": {"spread_of_the_binding_energy_at_mid-gap": "0.54 eV, or 43% of HSE06's binding energy", "all_give_the_reaction_with_the_elements_one_sign": false, "all_give_one_effect_on_the_gap": true}, "bare_at_mid-gap_in_HSE06": [{"charge": "+2", "net_spin_moment_mu_B": 0, "atoms": [{"atom": "Al200", "bonds_angstrom": {"O227": 1.825, "O283": 1.835, "O254": 1.861, "O261": 1.875, "O217": 1.916}, "iao_charge": 1.26, "iao_charge_in_the_clean_stack": 1.26}, {"atom": "Al180", "bonds_angstrom": {"O211": 1.735, "O137": 1.756, "O265": 1.758, "O237": 1.928, "O149": 2.086}, "iao_charge": 1.22, "iao_charge_in_the_clean_stack": 1.2}, {"atom": "Hf47", "bonds_angstrom": {"O120": 1.989, "O137": 2.039, "O130": 2.04, "O274": 2.088, "O261": 2.167, "O110": 2.179}, "iao_charge": 1.58, "iao_charge_in_the_clean_stack": 1.58}], "distances_across_the_defect_angstrom": {"Al180–Hf47": 3.26, "Al200–Hf47": 3.61, "Al200–Al180": 4.44}, "new_bonds_angstrom": {"Al153–O255": 2.19, "Al200–O254": 1.86}, "largest_move_of_a_host_atom_angstrom": {"within 5 Å": 0.71, "beyond": 0.2}, "included_correction_for_periodic_images_eV": 0.19}], "passivated_in_HSE06": [{"charge": "+1", "net_spin_moment_mu_B": 0, "atoms": [{"atom": "Cl286", "bonds_angstrom": {"Al180": 2.213, "Al200": 2.447, "Hf47": 2.564}, "bond_angles_degrees": [85.6, 91.5, 162.0], "iao_charge": -0.1}, {"atom": "O149", "bonds_angstrom": {"Al161": 2.02, "Hf49": 2.078, "Zr42": 2.261}, "bond_angles_degrees": [94.7, 104.7, 146.2], "iao_charge": -0.82, "iao_charge_in_the_clean_stack": -0.81}, {"atom": "Al180", "bonds_angstrom": {"O265": 1.769, "O211": 1.784, "O137": 1.807, "O237": 1.86, "Cl286": 2.213}, "iao_charge": 1.14, "iao_charge_in_the_clean_stack": 1.2}], "new_bonds_angstrom": {"Hf47–Cl286": 2.56, "Al180–Cl286": 2.21, "Al200–O254": 1.85, "Al200–Cl286": 2.45}, "broken_bonds_angstrom": {"O149–Al180": 2.47}, "largest_move_of_a_host_atom_angstrom": {"within 5 Å": 0.76, "beyond": 0.16}, "included_correction_for_periodic_images_eV": 0.04, "near_atoms_angstrom": {"Cl286": [0.0, 0.0, 0.0], "Al180": [-2.02, -0.87, -0.23], "Al200": [1.92, 1.51, -0.19], "O261": [2.3, -0.29, -1.09], "Hf47": [0.48, -1.0, -2.31], "O283": [0.74, 2.34, 1.02], "O211": [-2.32, -0.02, 1.31], "Al192": [0.29, -2.72, 0.57], "O137": [-1.52, -1.56, -1.82], "O228": [1.55, -1.85, 1.54], "O149": [-2.26, 1.45, -1.04], "O237": [-1.51, -2.46, 0.6], "O274": [0.89, -2.65, -1.1], "Al172": [2.78, -1.06, 0.54], "O227": [1.09, 2.36, -1.58], "O212": [0.44, 0.23, 3.05], "Al179": [-1.32, -0.29, 2.8], "Al161": [-3.17, 1.55, 0.76], "Zr42": [-0.87, 2.47, -2.5], "O265": [-3.67, -0.72, -0.84], "Hf49": [-4.02, 1.16, -2.1]}}], "higher_forms_with_the_passivant": {"charge +1": {"r²SCAN": [{"eV_higher": 0.65, "net_spin_moment_mu_B": 0, "new_bonds_angstrom": {"Hf47–Cl286": 2.6, "O131–Al165": 2.19, "O145–Al192": 1.87, "Al171–O228": 2.04, "Al180–Cl286": 2.22, "Al200–O254": 1.87, "Al200–Cl286": 2.48}, "broken_bonds_angstrom": {"O149–Al180": 2.69, "Al192–O228": 2.95}}]}}, "charges_tried_and_not_held_with_the_passivant": {"r²SCAN": {"0": "an electron lay in the stack's own empty states, wholly or in part"}}, "run_times": ["r²SCAN relaxation in our DFT code, 14 runs (284 to 285 atoms): 143 to 477 s each on 16 vCPUs (AMD EPYC).", "search of the defect's forms with the learned potential PET-MAD, 4 runs (284 to 285 atoms): 206 to 471 s each on 16 vCPUs (AMD EPYC).", "r²SCAN single point with a search for lower states in our DFT code, 4 runs (284 to 285 atoms): 300 to 779 s each on 16 vCPUs (AMD EPYC).", "r²SCAN rough single points on the proposed forms in our DFT code, 3 runs (284 to 285 atoms): 209 to 250 s each on 16 vCPUs (AMD EPYC, AMD EPYC 9755).", "relaxations with a learned potential, and not DFT, 8 runs (284 to 285 atoms): 7 to 19 s each on one shared H100.", "HSE06 relaxation in our DFT code, 4 runs (284 to 285 atoms): 685 to 824 s each on 16 vCPUs (AMD EPYC, AMD EPYC 9755).", "HSE06 single point with a search for lower states in our DFT code (285 atoms): 51 s on one H200.", "HSE06 relaxation in our DFT code (284 atoms): 1,491 s on 32 vCPUs (Intel Xeon).", "HSE06 single point with a search for lower states in our DFT code, 4 runs (284 to 285 atoms): 51 to 72 s each on one H100.", "HISS single point with a search for lower states in our DFT code, 3 runs (284 atoms): 1,507 to 3,506 s each on 32 vCPUs (AMD EPYC, Intel Xeon).", "HISS single point with a search for lower states in our DFT code (285 atoms): 72 s on one H200.", "TASK single point with a search for lower states in our DFT code, 4 runs (284 to 285 atoms): 287 to 2,453 s each on 16 vCPUs (AMD EPYC, Intel Xeon).", "r²SCAN relaxation in our DFT code, 6 runs (285 atoms): 14 to 30 s each on one H100.", "r²SCAN single point with a search for lower states in our DFT code (285 atoms): 19 s on one H100.", "HSE06 relaxation in our DFT code (285 atoms): 24 s on one H100.", "HISS single point with a search for lower states in our DFT code (285 atoms): 73 s on one H100."]}